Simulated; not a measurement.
{"formula": "MgRuRhSn", "space_group": "F-43m", "property": "relaxed structure and formation energy", "method": {"name": "r²SCAN", "program": "dft", "known_error": "On alloys and other crystals with few anions or none in our tests, it missed measured formation enthalpies by 0.05 eV per atom and volumes by 1.5% on average. Its competing phases and elements may have used one too. Put on one zero, their energies agreed within 0.13 meV per atom in nine of ten, but about one magnetic run in fifty ended in another state."}, "notes": ["A learned potential took the relaxation's first steps, and DFT finished it. No distortion of lower symmetry was looked for, except any that an order of spins or orbitals brings, so the crystal may be unstable against one.", "The values with spin–orbit coupling rest on a further run, with no atom moved. All the others leave it out.", "The hull is built from a list of measured and predicted phases of these elements, in the same method. Most of those were relaxed by a learned potential and then loosely by DFT, which in a few left the potential's cell as it was.", "In our tests the cohesive energies of 22 transition metals missed by 0.4 eV per atom on average, and a compound carries its elements' errors in proportion.", "The states at the Fermi level are averaged over about 0.1 eV.", "Our list of phases has no other structure of this formula, so none was compared.", "r²SCAN puts grey tin, the reference for Sn, about 0.1 eV per atom too far below white tin, the metal (against the real difference in Mehl et al., arXiv:2010.07168). So a metal's formation energy can be about 0.1 eV too high for each Sn atom, as our fit to measured intermetallics also finds, with a wide scatter. That changes its energy above the hull only where elemental Sn is a competing phase."], "values": {"formation_energy_eV_per_atom": -0.438, "energy_above_hull_meV_per_atom": 0, "cohesive_energy_eV_per_atom": 4.62, "band_gap_eV": 0.0, "states_at_fermi_level_per_eV_per_atom": 0.3, "unenhanced_sommerfeld_coefficient_mJ_per_K2_per_mol_of_atoms": 0.71, "density_g_per_cm3": 9.32, "volume_Å3_per_atom": 15.45, "magnetic_order": "none", "formation_energy_with_spin_orbit_eV_per_atom": -0.434, "band_gap_with_spin_orbit_eV": 0.0, "states_at_fermi_level_with_spin_orbit_per_eV_per_atom": 0.3, "dimensions_of_bonding": 3, "is_polar": false, "nearest_neighbours_Å": {"Mg–Rh": 2.72, "Mg–Ru": 2.72, "Ru–Sn": 2.72}, "neighbours": {"Mg": "4 Ru at 2.72 Å, 4 Rh at 2.72 Å and 6 Sn at 3.14 Å", "Ru": "4 Mg at 2.72 Å, 4 Sn at 2.72 Å and 6 Rh at 3.14 Å", "Rh": "4 Mg at 2.72 Å, 4 Sn at 2.72 Å and 6 Ru at 3.14 Å", "Sn": "4 Ru at 2.72 Å, 4 Rh at 2.72 Å and 6 Mg at 3.14 Å"}, "lowest_mixture_of_other_formulas": [{"formula": "Mg2Rh3Sn", "space_group": "P-3m1", "share_of_atoms": 0.5, "formation_energy_eV_per_atom": -0.664, "structure_is_from": "OQMD"}, {"formula": "MgRu4Sn3", "space_group": "R-3m", "share_of_atoms": 0.333, "formation_energy_eV_per_atom": -0.169, "structure_is_from": "our own calculations"}, {"formula": "MgRuSn", "space_group": "P4/nmm", "share_of_atoms": 0.125, "formation_energy_eV_per_atom": -0.215, "structure_is_from": "OQMD"}, {"formula": "Ru", "share_of_atoms": 0.042}], "energy_above_that_mixture_meV_per_atom": -23}, "structure": {"cell": {"a": 6.277}, "sites": [["Mg", "4a", 0, 0, 0], ["Ru", "4c", 0.25, 0.25, 0.25], ["Rh", "4d", 0.75, 0.75, 0.75], ["Sn", "4b", 0.5, 0.5, 0.5]], "relaxed_in": "r²SCAN", "before_relaxation": {"source": "a calculated one from the Open Quantum Materials Database", "space_group": "F-43m", "cell": {"a": 6.333}, "sites": [["Mg", "4a", 0, 0, 0], ["Ru", "4c", 0.25, 0.25, 0.25], ["Rh", "4d", 0.75, 0.75, 0.75], ["Sn", "4b", 0.5, 0.5, 0.5]]}}, "notes_on_the_results": {"notes": ["The formation energy is relative to hcp Mg, hcp Ru, fcc Rh and grey Sn.", "The relaxed crystal is itself among the listed phases, one from Alexandria.", "No lower state came from starting with parallel spins."]}, "run_times": {"relaxation_and_ground_state": ["The learned potential PET-MAD, first guess at the structure, which DFT may not use (4 atoms): 11 s on 4 vCPUs (AMD EPYC).", "r²SCAN single point, 4 runs (4 atoms): from 6 s (8×8×8 k-mesh, light settings) to 8 s (8×8×8 k-mesh, spin-polarised, light settings) on 4 vCPUs (AMD EPYC), summing to 28 s.", "r²SCAN relaxation, 2 runs (4 atoms, 4 steps): 8 s (9×9×9 k-mesh) and 19 s (15×15×15 k-mesh) on 4 vCPUs (AMD EPYC).", "r²SCAN single point with band energies (4 atoms, 9×9×9 k-mesh, bands at 132 k-points): 11 s on 4 vCPUs (AMD EPYC).", "r²SCAN single point with density of states (4 atoms, 13×13×13 k-mesh): 12 s on 4 vCPUs (AMD EPYC).", "r²SCAN+SOC single point with density of states (4 atoms, 13×13×13 k-mesh): 14 s on 16 vCPUs (AMD EPYC).", "Together these used 9.7 vCPU-minutes."]}}